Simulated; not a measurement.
{"formula": "MgNi2Sn2", "space_group": "Pmmn", "property": "optical response and colour of a metal", "method": {"name": "r²SCAN", "program": "dft", "known_error": "In our tests on 21 metals, its reflectance near 633 nm missed the measured one by 4 percentage points in the median, but by 19 to 28 in copper, TiN and AuAl₂, and in an earlier test by 38 in VN."}, "notes": ["The spectrum is that of independent particles, without local fields or spin–orbit coupling. The free electrons' damping isn't calculated, but taken as 0.1 eV. The transitions between bands are smeared by 0.1 eV, and their lifetimes, which would smooth peaks and dips, are left out.", "A reflectance is a flat surface's at normal incidence, and the colour is that of its mirror reflection in daylight. They and ε are means over polarisations. The film is free-standing and has that mean ε, and the sunlight is AM1.5G. The sphere is far smaller than the wavelength, and a value for a range is a mean over photon energy.", "The lowest plasmon is taken as the first energy at which ε₁ rises through zero with an ε₂ under 2, or under 5 if that zero is sharp. The strongest peak of energy loss can lie far higher. Over 8 eV ε₁ often grazes zero, so the plasmon can be many eV wide, and another zero could have counted. Its energy hasn't been tested against measurement."], "structure": {"origin_choice": 2, "cell": {"a": 4.276, "b": 4.4, "c": 9.139}, "sites": [["Mg", "2a", 0.25, 0.25, 0.1705], ["Ni", "2b", 0.25, 0.75, 0.0093], ["Ni", "2b", 0.25, 0.75, 0.3348], ["Sn", "2a", 0.25, 0.25, 0.4929], ["Sn", "2a", 0.25, 0.25, 0.836]], "relaxed_in": "r²SCAN", "starting_structure": "a calculated one from the Alexandria database"}, "values": {"unscreened_plasma_energy_of_free_electrons_eV": 5.19, "least_unscreened_plasma_energy_over_polarisations_eV": 3.77, "polarisation_of_plasmon_and_onset": "along a", "lowest_plasmon_eV": 14.73, "interband_onset_eV": null, "reflectance_percent": {"450 nm": 46, "550 nm": 49, "633 nm": 56, "650 nm": 58}, "permittivity_at_633_nm": {"ε1": -3.2, "ε2": 17}, "interband_ε2": {"0.5 eV": 27, "0.75 eV": 22, "1 eV": 29, "1.25 eV": 21, "1.5 eV": 21, "2 eV": 16, "3 eV": 12, "5 eV": 9.0}, "plasmonic_quality_−ε1/ε2_at_633_nm": 0.19, "colour_CIELAB": {"L*": 76, "a*": 3, "b*": 5, "C*": 5}, "sunlight_absorbed_by_an_opaque_piece_percent": 42, "daylight_through_a_10_nm_film_percent": 29, "width_of_hyperbolic_range_eV": 0.0, "absorption_of_a_small_sphere_in_water_um2_per_um3": {"400 to 700 nm": 18, "700 to 1350 nm": 5.7}, "mean_interband_ε2_from_800_to_2500_nm": 24}, "ground_state": {"method": "r²SCAN", "program": "dft", "energy_above_hull_meV_per_atom": 6, "magnetic_order": "none"}, "notes_on_the_results": {"notes": ["The free electrons' plasma energy is 5.19 eV (5.9 along a, 5.7 along b and 3.8 along c). The plasmon is given for light polarised along a, where the crystal conducts best. That polarisation's ε₁ first rises through zero at 2.26 eV, but with an ε₂ of 14 that is too damped to count as a plasmon. The lowest zero that is sharp, or has little loss, is the plasmon at 14.73 eV.", "For light polarised along a, the ε₂ of the transitions between bands is already over 1 at 0.3 eV, the lowest energy that is looked at, so no onset is given. A clear window, in which it stays under 1 just above the plasmon, is looked for only where the plasmon lies under 5 eV.", "At 633 nm, depending on the polarisation, it reflects 53% along a, 57% along b and 58% along c, a contrast of 5 points.", "The absorption of a small sphere of it in water has no strong, clear peak between 0.5 and 5 eV, but rises to 59 μm² per μm³ by 5 eV. The sphere's plasmon needs ε₁ near −3.5 and a small ε₂.", "From 2.26 eV to 2.99 eV, ε₁ is negative for one polarisation and positive for another, and that is the widest of several such stretches. But to count as hyperbolic it has to be larger in size than ε₂ in both, and no such range is 0.05 eV wide. Within that stretch it comes nearest at 2.64 eV, where ε is 2.7 + 14i along a, 0.53 + 11i along b and −3.2 + 14i along c."]}, "run_times": {"this_property": ["r²SCAN single point with independent-particle optics (10 atoms, 360 k-points, 180-point k-mesh for the optics, 148 bands, k·p interpolation between the k-points): 2.0 min on 4 vCPUs (AMD EPYC)."]}}